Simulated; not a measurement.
{"formula": "Ag8SeCl6", "space_group": "R-3", "property": "relaxed structure and formation energy", "method": {"name": "r²SCAN", "program": "dft", "known_error": "On oxides and halides in our tests, it missed measured formation enthalpies by 0.07 eV per atom and volumes by 1% on average. Its competing phases and elements may have used any of our builds. Put on one zero, their energies agreed within 0.13 meV per atom in nine of ten, but about one magnetic run in fifty ended in another state."}, "notes": ["A learned potential took the relaxation's first steps, and DFT finished it. No distortion of lower symmetry was looked for, except any that an order of spins or orbitals brings, so the crystal may be unstable against one.", "The hull is built from a list of measured and predicted phases of these elements, in the same method. Most of those were relaxed by a learned potential and then loosely by DFT, which in a few left the potential's cell as it was.", "In our tests the cohesive energies of 22 transition metals missed by 0.4 eV per atom on average, and a compound carries its elements' errors in proportion.", "A label such as Ag1 counts that element's sites, in the structure's order.", "The formation energy is relative to fcc Ag, trigonal Se and Cl₂ molecules.", "Our list of phases has no other structure of this formula, so none was compared.", "r²SCAN puts Cu's and Ag's filled d levels too high, so such a compound's gap is typically 1 to 2 eV too narrow, and can close."], "caution": "Some of these results are doubtful; see the notes after them.", "structure": {"cell": {"a": 10.911, "c": 9.5}, "sites": [["Ag", "6c", 0, 0, 0.3299], ["Ag", "18f", 0.0526, 0.235, 0.1426], ["Se", "3a", 0, 0, 0], ["Cl", "18f", 0.025, 0.2465, 0.6452]], "relaxed_in": "r²SCAN", "before_relaxation": {"source": "a calculated one from the Alexandria database", "space_group": "R-3", "cell": {"a": 10.982, "c": 9.863}, "sites": [["Ag", "6c", 0, 0, 0.2926], ["Ag", "18f", 0.0581, 0.2467, 0.1294], ["Se", "3a", 0, 0, 0], ["Cl", "18f", 0.0206, 0.2419, 0.6464]]}}, "values": {"formation_energy_eV_per_atom": -0.507, "energy_above_hull_meV_per_atom": 35, "cohesive_energy_eV_per_atom": 2.73, "band_gap_eV": 0.69, "gap_is_direct": false, "least_direct_gap_eV": 0.93, "density_g_per_cm3": 5.87, "volume_Å3_per_atom": 21.77, "magnetic_order": "none", "dimensions_of_bonding": 3, "is_polar": false, "nearest_neighbours_Å": {"Ag–Cl": 2.58, "Ag–Se": 2.7}, "neighbours": {"Ag1": "3 Cl at 2.58 Å, 4 Ag (3 at 2.93 and 1 at 3.23 Å) and 1 Se at 3.13 Å", "Ag2": "4 Cl at 2.67 to 2.98 Å, 1 Se at 2.70 Å and 1 Ag at 2.93 Å [1 more Cl at 3.38 Å]", "Se": "8 Ag (6 at 2.70 and 2 at 3.13 Å)", "Cl": "5 Ag at 2.58 to 2.98 Å"}, "lowest_mixture_of_other_formulas": [{"formula": "AgCl", "space_group": "Fm-3m", "share_of_atoms": 0.733, "formation_energy_eV_per_atom": -0.642, "structure_is_from": "the Materials Project"}, {"formula": "Ag5Se2Cl", "space_group": "Pnma", "share_of_atoms": 0.267, "formation_energy_eV_per_atom": -0.269, "structure_is_by_analogy": true}], "energy_above_that_mixture_meV_per_atom": 35}, "notes_on_the_results": {"notes": ["With a gap as narrow as this crystal's, r²SCAN can put the wrong valley lowest, as it does in Ge.", "Through its 1 Se and 3 Cl, Ag1 shares edges with 3 Ag, and corners with 13 Ag (Ag–Cl/Se–Ag 110 to 180°). Through its 1 Se and 4 Cl, Ag2 shares edges with 6 Ag, and corners with 11 Ag (Ag–Se/Cl–Ag 96 to 180°).", "No lower state came from starting with parallel or opposed spins.", "The band gap is indirect, from the zone-boundary point k = (0.5, 0, 0.5) to Γ. The least direct gap lies at Γ. Here k is in the reciprocal axes of the conventional cell."]}, "run_times": {"relaxation_and_ground_state": ["The learned potential PET-MAD, first guess at the structure, which DFT may not use (15 atoms): 19 s on 4 vCPUs (Intel Xeon).", "r²SCAN single point, 3 runs (15 atoms): from 10 s (54 k-points, light settings) to 30 s (54 k-points, spin-polarised) on 4 vCPUs (Intel Xeon), summing to 66 s.", "r²SCAN single point, 2 runs (spin-polarised, light settings): 5 s (30 atoms, 3×3×3 k-mesh) and 23 s (15 atoms, 54 k-points) on 16 vCPUs.", "r²SCAN relaxation (15 atoms, 4×4×4 k-mesh, 8 steps): 14 s on 16 vCPUs (Intel Xeon).", "r²SCAN single point with band energies, 2 runs (15 atoms, 100 k-points): 9 s (bands at 25 k-points) and 18 s (bands at 80 k-points) on 16 vCPUs (Intel Xeon).", "Together these used 24 vCPU-minutes."]}}